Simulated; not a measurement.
{"formula": "In3AlP4", "space_group": "P-43m", "property": "orbital make-up of the electronic states", "method": {"name": "r²SCAN, with Löwdin's projections of the states", "program": "our DFT code", "known_error": "In our tests on 61 crystals, our DFT code and VASP agreed within 0.05 eV on a centre and 1 point on a share nine times in ten, but another choice of orbitals often changes a share by 10 to 60% of itself, and typically moves a centre by 0.1 eV, or by 0.3 for an early metal's d and 0.7 for a metal's p."}, "notes": ["Our DFT code projects the states on free atoms' orbitals, made orthogonal by Löwdin's method, and our own script averages over energy, so counts and shares are approximate.", "A shell's centre is the mean energy of the middle 80% of its filled states, over all its element's atoms, and its marks are the means around their 10% and 90% points. Its count includes its share of the bonds, so a formally empty shell has one too.", "Energies are from the valence-band top, and states are counted down to −17 eV. A shell may have gaps between its marks, so its centre is a mean and needn't be a level. Weight in a distant band can pull a mark far out, and the centre too.", "The shares of the highest filled and the lowest empty state are means over any states that are degenerate with them. Those within 0.3 eV can differ, since a flatter band nearby can outweigh that state.", "These states are calculated without spin–orbit coupling, which would split In 5p.", "The remaining notes are on the crystal's structure and ground state.", "The gap in r²SCAN is typically 20 to 30% too narrow, by our tests."], "caution": "Some of these results are doubtful; see the notes after them.", "structure": {"cell": {"a": 5.793}, "sites": [["In", "3c", 0, 0.5, 0.5], ["Al", "1a", 0, 0, 0], ["P", "4e", 0.2385, 0.2385, 0.2385]], "relaxed_in": "r²SCAN", "starting_structure": "a calculated one from the Alexandria database"}, "values": {"filled_shells": {"In 5s": {"electrons_per_atom": 1.0, "centre_eV": -5.86, "lower_mark_eV": -10.7, "upper_mark_eV": -3.0}, "In 5p": {"electrons_per_atom": 1.7, "centre_eV": null, "lower_mark_eV": null, "upper_mark_eV": -1.0}, "Al 3p": {"electrons_per_atom": 1.7, "centre_eV": null, "lower_mark_eV": null, "upper_mark_eV": -1.6}, "P 3p": {"electrons_per_atom": 3.9, "centre_eV": -2.47, "lower_mark_eV": -5.3, "upper_mark_eV": -0.7}}, "shares_within_0.3_eV_of_the_valence_band_top_percent": {"P 3p": 86, "In 5p": 10, "Al 3p": 1, "the rest": 3}, "shares_within_0.3_eV_of_the_conduction_band_bottom_percent": {"In 5s": 35, "In 5p": 13, "P 3p": 7, "Al 3p": 2, "the rest": 43}, "shares_of_the_highest_filled_state_percent": {"P 3p": 88, "In 5p": 8, "the rest": 4}, "shares_of_the_lowest_empty_state_percent": {"In 5s": 46, "P 3p": 2, "the rest": 52}}, "ground_state": {"method": "r²SCAN", "program": "our DFT code", "energy_above_hull_meV_per_atom": 9, "magnetic_order": "none"}, "notes_on_the_results": {"notes": ["Part of In 5p lies far down, among the s bands, which pull its lower mark down to −10.3 eV, and can pull its centre too, which comes out at −4.10 eV, so neither is given as a value.", "Part of Al 3p lies far down, among the s bands, which pull its lower mark down to −10.3 eV, and can pull its centre too, which comes out at −4.65 eV, so neither is given as a value.", "The rest of the states lies in shells that aren't named, such as most elements' outer s, or in no orbital, as between the atoms. At the conduction-band bottom it is so large that the named shells are a poor description."]}, "run_times": {"this_property": ["Our DFT code, r²SCAN single point with density of states (8 atoms, 5×5×5 k-mesh, 10×10×10 k-mesh for the density of states): 4 s on 16 vCPUs (AMD EPYC)."]}}